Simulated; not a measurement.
{"material": "amorphous SiO₂/largely crystalline HfO₂ with an oxide layer of 75% Sc and 25% Ag", "family": "dipole layers between amorphous silica and largely crystalline hafnia", "design": {"dopant": "Sc", "codopant": "Ag", "share": 25}, "added_cations_1e14_per_cm2": {"Ag": 1.81, "Sc": 5.44}, "method": "Learned potentials made this structure. NEP89 quenched the two films, and PET-MAD relaxed them, and then, with every mass set to 25 u, melted the middle of the stack at 5000 K, held it at 3200 K for 4.5 ps, cooled it to 1400 K in 9 ps and then to 100 K, and relaxed it. r²SCAN at 500 eV (PAW, Γ point, dipole correction) then relaxed it for up to 12 steps, towards 0.12 eV/Å. Atoms tagged 0 stayed where the potentials put them, and those tagged 2 moved as one body. The undoped stacks' and crystalline oxides' values were calculated beforehand in the DFT code, with the same PAW files. A threshold shift is the vacuum step of a blank, which is the same stack with a layer of HfO₂, less this stack's.", "check_against_measurements": "This method missed its check: for six elements, differences between mean shifts were 0.32 V off, where 0.25 was allowed and predicting no change gives 0.44. That supports a large change's direction, and not its size. The other quantities are unchecked. No measured shift was compared for Ag. Measured with Sc alone, in other stacks: −0.05 V for a whole film of its oxide, with fixed charge taken out (Adachi et al., ECS Transactions 11(4), 157, 2007).", "limits": "There is no silicon channel, gate metal or fixed charge, and the layer was put at the interface by hand. The potentials have no explicit long-range electrostatics. PET-MAD's energies favour large dipoles more than r²SCAN's do, so it probably exaggerates differences between layers. The slab's free faces can set its gap. The melt's height is fixed by an assumed volume for each oxide, which the added thickness mostly repeats.", "note": "This is one small glass. Its step scatters from glass to glass by 0.6 to 1.2 V, depending on the layer, so only the mean of many is a prediction. A state's shares are as the DFT code divides it among the atoms, and another division would give other shares.", "zero_of_the_shifts": "The blank only adds HfO₂ to HfO₂, which should shift nothing, yet its vacuum step lies 0.26 ± 0.05 V from that of the stack with no layer, for an unknown cause. So the zero of these shifts is unsure by about that much, and those from the blank were mostly more negative than the measured ones.", "threshold_shift_of_all_cells_V": {"mean": -0.388, "standard_error": 0.074, "cells": 125, "mean_from_the_stack_with_no_layer": -0.122}, "r2SCAN": {"vacuum_step_hafnia_less_silica_eV": -0.58, "slab_gap_eV": 3.43, "highest_filled_state_shares": {"Si": 0.02, "O": 0.36, "Hf": 0.0, "Sc": 0.01, "Ag": 0.61}, "lowest_empty_state_shares": {"Si": 0.02, "O": 0.26, "Hf": 0.04, "Sc": 0.65, "Ag": 0.03}, "threshold_shift_V": -0.041, "largest_force_left_eV_per_angstrom": 0.088, "dopants": {"Ag": {"effective_coordination_number": 3.81, "oxygen_bond_angstrom": 2.336, "share_of_its_oxygens_on_Si": 0.71, "share_of_its_oxygens_on_Hf": 0.29}, "Sc": {"effective_coordination_number": 5.08, "oxygen_bond_angstrom": 2.101, "share_of_its_oxygens_on_Si": 0.52, "share_of_its_oxygens_on_Hf": 0.61}}, "Si_O_Si_bridges": 41, "oxygens_on_one_Si": 14, "O_O_bonds": 0}, "structure_from_the_learned_potentials": {"cell_angstrom": [10.5, 10.5, 29.0], "elements": "Si O O Si Si O O O O Si O O O Si O Si O Si O O O O Si O Si Si Si Si O O Si O O O Si Si Si Si O O O O Si O O O Si O O O O O O O O Si O O O O O O O O O Si O Si O Si O Si O O O Hf O O Hf O Hf Hf Hf O O Hf Hf O Hf O O O Hf O Hf O O O O O Hf Hf O O Hf O Hf O O O O O O Hf Hf O O Hf O O O O O Hf O Hf O O O Hf O Hf O O O Hf Hf O O Hf O O O O Sc O O O O Sc Ag O Ag O Sc Sc Sc O O O Sc O", "tags": "011110101110101011011100011100110011010010000101001111111101111000100001212211212121211222211211112122212211112111122122121122222212211212112121111111111111111111", "positions_angstrom": [[6.169, 8.598, 8.625], [0.698, 1.372, 11.824], [9.855, 3.204, 9.849], [9.635, 0.906, 11.882], [7.367, 2.168, 13.51], [3.147, 6.063, 6.866], [6.092, 5.945, 11.953], [7.966, 6.501, 6.122], [5.672, 8.038, 10.11], [2.505, 8.255, 12.667], [10.194, 3.828, 14.906], [3.481, 0.656, 8.285], [7.41, 2.678, 15.085], [1.668, 5.991, 7.556], [9.543, 10.148, 12.913], [1.436, 3.488, 6.256], [1.259, 8.489, 13.873], [1.798, 2.161, 12.709], [7.749, 8.847, 8.816], [9.19, 7.714, 14.194], [5.0, 1.296, 10.295], [1.72, 7.506, 11.465], [9.06, 3.06, 6.602], [9.16, 4.525, 7.247], [2.323, 1.757, 8.473], [9.372, 4.458, 10.773], [6.404, 4.394, 11.491], [0.838, 7.017, 10.241], [2.502, 4.258, 5.243], [5.231, 5.897, 5.466], [8.832, 7.88, 9.529], [9.447, 4.416, 12.393], [0.892, 1.212, 8.995], [1.892, 6.64, 9.036], [6.548, 7.434, 11.395], [0.136, 4.431, 13.487], [6.396, 6.218, 6.61], [0.238, 7.29, 14.339], [6.425, 4.864, 7.547], [9.197, 1.808, 7.636], [6.784, 0.652, 13.528], [5.918, 7.503, 7.465], [6.14, 3.351, 6.97], [2.119, 2.193, 6.921], [5.834, 2.175, 8.039], [2.955, 2.83, 9.538], [3.899, 4.96, 5.893], [4.419, 8.664, 15.302], [10.445, 3.09, 5.662], [4.702, 3.563, 6.221], [0.662, 5.957, 13.604], [3.306, 2.18, 12.082], [10.404, 5.693, 10.469], [1.422, 3.716, 12.814], [6.475, 8.324, 12.744], [4.061, 2.606, 10.714], [5.042, 3.885, 10.748], [9.18, 0.765, 10.293], [7.493, 2.953, 6.087], [6.543, 3.362, 12.737], [8.076, 7.325, 10.858], [10.333, 8.306, 9.964], [1.655, 1.543, 14.212], [9.209, 6.753, 8.453], [0.376, 6.528, 6.635], [5.028, 0.92, 8.704], [3.603, 7.211, 13.16], [9.854, 1.72, 9.118], [5.696, 10.062, 8.204], [9.309, 6.097, 7.005], [1.32, 4.409, 7.616], [3.584, 5.24, 16.731], [7.39, 10.142, 21.939], [8.649, 1.859, 17.614], [2.136, 2.407, 23.704], [5.64, 3.778, 22.229], [9.089, 5.528, 16.769], [5.726, 7.341, 18.083], [3.892, 6.362, 23.332], [2.172, 8.704, 19.977], [2.14, 3.777, 22.231], [2.012, 10.223, 18.166], [9.139, 9.028, 22.232], [5.466, 1.694, 18.554], [5.643, 5.216, 23.755], [7.416, 2.224, 19.397], [0.375, 7.768, 19.646], [7.389, 7.616, 21.748], [0.392, 6.363, 23.332], [0.387, 7.615, 21.747], [9.14, 7.658, 23.705], [5.562, 8.825, 20.152], [9.152, 10.406, 17.89], [5.642, 10.467, 23.754], [0.736, 5.456, 17.085], [2.331, 4.418, 16.046], [9.105, 3.31, 20.026], [5.822, 3.66, 20.072], [2.137, 7.657, 23.707], [4.274, 4.112, 17.777], [2.139, 9.027, 22.233], [7.392, 6.363, 23.331], [3.885, 7.615, 21.748], [4.76, 5.748, 15.775], [0.39, 1.114, 23.329], [0.39, 10.141, 21.941], [0.412, 2.691, 19.435], [4.526, 5.872, 19.725], [3.808, 9.27, 17.961], [0.388, 7.146, 15.946], [0.386, 2.365, 21.745], [2.726, 6.335, 17.596], [2.137, 3.568, 20.086], [6.079, 5.278, 18.645], [7.34, 8.044, 19.582], [9.14, 10.466, 23.755], [3.884, 2.365, 21.746], [5.607, 8.963, 16.781], [0.392, 4.892, 21.942], [2.141, 10.466, 23.756], [0.376, 3.449, 17.547], [5.637, 2.408, 23.7], [0.341, 8.964, 18.03], [4.024, 7.71, 19.451], [2.143, 5.215, 23.757], [3.89, 1.114, 23.33], [9.137, 2.408, 23.701], [3.89, 4.892, 21.942], [5.638, 7.658, 23.703], [9.14, 3.779, 22.229], [6.914, 7.998, 15.407], [7.391, 1.115, 23.328], [3.889, 10.141, 21.942], [9.185, 8.684, 20.145], [4.139, 2.09, 15.745], [5.64, 9.029, 22.231], [3.964, 2.865, 19.405], [7.386, 2.367, 21.745], [2.682, 1.688, 18.294], [5.915, 2.094, 16.575], [9.141, 5.217, 23.755], [0.38, 5.991, 18.938], [7.391, 4.894, 21.939], [0.292, 0.756, 19.025], [7.852, 9.41, 14.032], [6.424, 0.216, 16.432], [8.007, 8.645, 17.742], [8.75, 2.031, 12.653], [7.645, 6.138, 19.411], [5.151, 7.146, 14.298], [3.804, 0.154, 14.528], [7.732, 4.48, 10.544], [5.088, 10.27, 12.154], [7.804, 0.295, 19.36], [8.851, 3.54, 16.439], [8.71, 7.425, 16.245], [0.454, 10.322, 14.64], [6.978, 3.682, 17.63], [1.507, 0.294, 16.348], [2.948, 9.763, 12.447], [2.233, 2.31, 16.176], [9.287, 10.029, 15.722]]}, "structure_after_r2SCAN": {"cell_angstrom": [10.5, 10.5, 29.0], "elements": "Si O O Si Si O O O O Si O O O Si O Si O Si O O O O Si O Si Si Si Si O O Si O O O Si Si Si Si O O O O Si O O O Si O O O O O O O O Si O O O O O O O O O Si O Si O Si O Si O O O Hf O O Hf O Hf Hf Hf O O Hf Hf O Hf O O O Hf O Hf O O O O O Hf Hf O O Hf O Hf O O O O O O Hf Hf O O Hf O O O O O Hf O Hf O O O Hf O Hf O O O Hf Hf O O Hf O O O O Sc O O O O Sc Ag O Ag O Sc Sc Sc O O O Sc O", "tags": "011110101110101011011100011100110011010010000101001111111101111000100001212211212121211222211211112122212211112111122122121122222212211212112121111111111111111111", "positions_angstrom": [[6.169, 8.598, 8.625], [0.821, 1.187, 11.736], [9.871, 3.198, 9.847], [9.736, 0.82, 11.827], [7.52, 2.118, 13.374], [3.147, 6.063, 6.866], [6.166, 5.903, 11.936], [7.966, 6.501, 6.122], [5.69, 8.001, 10.098], [2.62, 8.232, 12.594], [10.273, 3.848, 14.794], [3.481, 0.656, 8.285], [7.527, 2.611, 14.942], [1.668, 5.991, 7.556], [9.608, 10.05, 12.825], [1.436, 3.488, 6.256], [1.392, 8.434, 13.811], [1.813, 2.118, 12.616], [7.749, 8.847, 8.816], [9.311, 7.654, 14.079], [5.015, 1.311, 10.284], [1.756, 7.54, 11.416], [9.06, 3.06, 6.602], [9.16, 4.525, 7.247], [2.323, 1.757, 8.473], [9.37, 4.484, 10.719], [6.459, 4.37, 11.403], [0.848, 7.033, 10.229], [2.502, 4.258, 5.243], [5.231, 5.897, 5.466], [8.846, 7.89, 9.515], [9.356, 4.486, 12.344], [0.892, 1.212, 8.995], [1.892, 6.64, 9.036], [6.585, 7.402, 11.366], [0.132, 4.418, 13.346], [6.396, 6.218, 6.61], [0.356, 7.224, 14.209], [6.425, 4.864, 7.547], [9.197, 1.808, 7.636], [6.959, 0.6, 13.337], [5.918, 7.503, 7.465], [6.14, 3.351, 6.97], [2.119, 2.193, 6.921], [5.834, 2.175, 8.039], [2.969, 2.837, 9.52], [3.899, 4.96, 5.893], [4.556, 8.557, 15.182], [10.445, 3.09, 5.662], [4.702, 3.563, 6.221], [0.762, 5.909, 13.426], [3.346, 2.212, 12.067], [10.428, 5.697, 10.442], [1.299, 3.632, 12.559], [6.526, 8.291, 12.705], [4.082, 2.624, 10.692], [5.062, 3.903, 10.703], [9.19, 0.74, 10.267], [7.493, 2.953, 6.087], [6.674, 3.269, 12.57], [8.11, 7.312, 10.836], [10.346, 8.322, 9.936], [1.67, 1.567, 14.139], [9.209, 6.753, 8.453], [0.376, 6.528, 6.635], [5.028, 0.92, 8.704], [3.72, 7.164, 13.022], [9.854, 1.72, 9.118], [5.696, 10.062, 8.204], [9.309, 6.097, 7.005], [1.32, 4.409, 7.616], [3.724, 5.126, 16.561], [7.567, 10.025, 21.752], [8.781, 1.739, 17.456], [2.313, 2.289, 23.518], [5.817, 3.661, 22.043], [9.214, 5.426, 16.692], [5.88, 7.219, 17.918], [4.069, 6.244, 23.146], [2.336, 8.598, 19.801], [2.316, 3.659, 22.045], [2.169, 10.093, 18.004], [9.316, 8.911, 22.045], [5.633, 1.575, 18.373], [5.819, 5.099, 23.569], [7.582, 2.113, 19.238], [0.548, 7.65, 19.466], [7.565, 7.499, 21.561], [0.569, 6.246, 23.146], [0.564, 7.498, 21.561], [9.316, 7.54, 23.519], [5.738, 8.701, 19.969], [9.307, 10.293, 17.777], [5.818, 10.349, 23.568], [0.878, 5.328, 16.921], [2.474, 4.325, 15.853], [9.288, 3.195, 19.841], [5.985, 3.549, 19.886], [2.314, 7.539, 23.521], [4.389, 3.988, 17.614], [2.316, 8.91, 22.047], [7.568, 6.246, 23.145], [4.061, 7.498, 21.562], [4.935, 5.615, 15.636], [0.567, 0.996, 23.143], [0.566, 10.024, 21.755], [0.592, 2.561, 19.281], [4.659, 5.745, 19.535], [3.973, 9.165, 17.805], [0.51, 7.013, 15.805], [0.563, 2.247, 21.559], [2.877, 6.231, 17.417], [2.307, 3.459, 19.912], [6.21, 5.165, 18.439], [7.5, 7.878, 19.42], [9.316, 10.349, 23.569], [4.06, 2.247, 21.56], [5.75, 8.872, 16.648], [0.568, 4.775, 21.756], [2.317, 10.348, 23.569], [0.559, 3.302, 17.371], [5.814, 2.291, 23.514], [0.497, 8.839, 17.85], [4.185, 7.586, 19.283], [2.319, 5.098, 23.57], [4.067, 0.997, 23.144], [9.314, 2.291, 23.515], [4.067, 4.774, 21.755], [5.814, 7.54, 23.517], [9.317, 3.661, 22.043], [7.045, 7.87, 15.293], [7.567, 0.997, 23.142], [4.066, 10.023, 21.755], [9.348, 8.56, 19.948], [4.253, 1.992, 15.625], [5.816, 8.911, 22.044], [4.126, 2.747, 19.246], [7.562, 2.25, 21.558], [2.827, 1.551, 18.173], [6.047, 1.978, 16.406], [9.318, 5.099, 23.569], [0.558, 5.876, 18.773], [7.568, 4.776, 21.753], [0.45, 0.634, 18.866], [7.953, 9.362, 13.982], [6.57, 0.105, 16.182], [8.141, 8.55, 17.589], [8.979, 2.013, 12.642], [7.789, 5.981, 19.225], [5.283, 7.05, 14.169], [3.884, 0.065, 14.458], [7.743, 4.505, 10.406], [5.191, 10.258, 12.114], [7.966, 0.202, 19.227], [8.965, 3.451, 16.325], [8.834, 7.301, 16.119], [0.568, 10.268, 14.522], [7.103, 3.578, 17.43], [1.671, 0.18, 16.195], [3.051, 9.744, 12.382], [2.347, 2.227, 16.081], [9.426, 9.96, 15.607]]}, "run_times": ["melt and quench of 2 cells with the learned potential PET-MAD, 64 runs (162 atoms): 1,986 to 4,595 s each on 4 vCPUs (AMD EPYC, Intel Xeon).", "r²SCAN relaxation, 125 runs (162 atoms): 136 to 668 s each on 16 vCPUs (AMD EPYC, Intel Xeon).", "HSE06 single point, 4 runs (162 atoms): 524 to 683 s each on 16 vCPUs (AMD EPYC)."]}